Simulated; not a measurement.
{"step": "Al(CH3)Br* → AlBr* + CH3*", "face": "Al₃Sc(111)", "about": "Part of a network of reactions for the thermal atomic layer deposition of Al3Sc on itself. The slab was cut from the crystal at rev-vdW-DF2's lattice (a = 4.094 Å), and is 7.3 Å thick, with its lowest 50% of atoms held and Al and Sc outermost. In rev-vdW-DF2 it had the lowest surface energy of 9 endings of 5 low-index faces that aren't polar, each in its smallest cell, at chemical potentials midway between those of the film's equilibria with its two neighbouring solids. In rev-vdW-DF2's tests of this slab with Cl, CO and an adatom, a finer k-mesh than the energies' moved an energy of adsorption by up to 0.03 eV (2.3%), a wider cell (where the site was the same) by 0.04 eV (2.8%), and more held layers by 0.11 eV (7.6%), where the percentages are of those energies' mean size.", "method": "Plane-wave PAW DFT in our DFT code. rev-vdW-DF2 made the structures and vibrations, from starts that learned potentials proposed, and r²SCAN+rVV10, optB88-vdW and RPBE are single points on those structures. optB88-vdW is close kin to rev-vdW-DF2, so their agreement shows little, and RPBE has no dispersion, so it binds large fragments too weakly. A star marks what is adsorbed. Each fragment is alone in its cell on a clean face, where a film that grows is crowded and rough. Energies are electronic, with no zero-point energy unless they say so. The slab is Al48Sc16, with its lowest 32 atoms held, in a cell of 1.16 nm² by 25 Å, with a dipole correction. Its k-mesh is 2×2 shifted for structures and 3×3 shifted for energies, which are extrapolated from a Gaussian smearing of 0.2 eV. Each energy had a search for lower electronic states. rev-vdW-DF2's also tested for a magnet, and the other methods have spin only where it found one. Wavenumbers are with the slab held still, so by the reduced mass the stretch of a bond to one of its atoms is too low, by up to about half where that atom is much the lighter. Reactants and products are each at their lowest found, and apart, from runs that aren't among those timed here. Atoms count as bonded within 1.22 times the sum of their covalent radii plus 0.1 Å, and hollows of different stacking aren't told apart.", "search": "The learned potential PET-MAD began 18 scans and 40 guesses with the bonds half made, and refined the lowest, which it also tried at 24 other places. Another learned potential climbed from 32 copies of the lowest tops. DFT tried 4 of the lowest paths, and a lower one may exist. Moves between sites and conformers are taken to be faster than the step. One calculator jumped between all these structures, which is the likely cause of any warning on its trajectory's energy.", "known_errors": ["Against 15 barriers of small molecules on Ru, Rh, Ir and NiAl, derived from measurements (three are those of functionals that match molecular beams, one of them RPBE), the mean absolute error was 0.41 eV (46% of the mean size) in rev-vdW-DF2, 0.50 (55%) in r²SCAN+rVV10, 0.35 (39%) in optB88-vdW and 0.16 (18%) in RPBE. On average rev-vdW-DF2 put the 7 from the gas 0.56 eV (77%) too low, the 5 splittings on the surface 0.29 eV (31%) too low and the 3 recombinations 0.28 eV (22%) too high. In rev-vdW-DF2, 29 differences between them of over 0.2 eV (0.87 on average) were 58% off, and 86% had the right sign. So rev-vdW-DF2 missed our pass mark (0.2 eV and 25%, with differences under 50% off and 85% right in sign). RPBE met it. Trends between faces are barely tested. No measured case had a halogen, a precursor or a large ligand, or was on Mo or a silicide.", "In all 26 whole reactions that were checked against tabulated enthalpies (of metal halides, carbonyls and RuO₄), all four methods put the way from the gaseous precursor to the film too far uphill, by a mean 1.6 to 1.9 eV a molecule (47% to 57% of the mean size). Their spread doesn't show this error, and how it's shared among the steps is unknown.", "A random 162 steps were searched again on PET-MAD alone, about three times as hard and from another seed. In rev-vdW-DF2 its top was over 0.1 eV lower (about 14% of a typical barrier) in 24, and that much higher in 11. Only 10 of the lower ones were converged saddles that lead to the products, and those were at most 0.5 eV lower.", "As a test of the program alone, VASP made r²SCAN+rVV10 single points on the same structures for 1099 steps of smaller fragments without spin. Its barriers differed from our DFT code's by a mean 0.004 eV (0.6% of their mean size), and by at most 0.03."], "outcome": "The top is a saddle that was converged on DFT's forces, with a negative curvature along its mode. DFT relaxations from its two sides gave the structures before and after it. Those could stop at 0.05 eV/Å, so either may be a shelf and no true minimum.", "top_above_the_reactants_eV": {"rev-vdW-DF2": 1.15, "r²SCAN+rVV10": 1.16, "optB88-vdW": 1.18, "RPBE": 1.2, "range": "0.05 eV, 4% of their mean size (0.03 eV without RPBE)"}, "reaction_energy_eV": {"rev-vdW-DF2": 0.38, "r²SCAN+rVV10": 0.28, "optB88-vdW": 0.41, "RPBE": 0.36, "range": "0.13 eV, 36% of their mean size (0.13 eV without RPBE)", "signs": "agree"}, "rates": {"about": "By transition-state theory, at kT/h over the highest in free energy of the top and the two sides, with no tunnelling, diffusion or count of equivalent paths. Where two fragments meet, a constant is per site, and is to be multiplied by both coverages. The adsorbate's atoms vibrate harmonically on a rigid slab, with imaginary modes and those under 50 cm⁻¹ raised to that, which understates the entropy of what is loosely bound.", "°C": [200, 300, 400], "forward": {"rev-vdW-DF2_zero_point_change_to_the_top_eV": -0.03, "rev-vdW-DF2_prefactor_over_the_top_at_300_°C_per_s": "7.5e+11", "log10_rate_constant_per_s": {"rev-vdW-DF2": [-0.1, 2.0, 3.5], "r²SCAN+rVV10": [-0.2, 1.9, 3.4], "optB88-vdW": [-0.4, 1.8, 3.3], "RPBE": [-0.6, 1.6, 3.1], "range": [0.5, 0.4, 0.4], "range_without_RPBE": [0.3, 0.2, 0.2]}}, "backward": {"rev-vdW-DF2_zero_point_change_to_the_top_eV": -0.02, "rev-vdW-DF2_prefactor_over_the_top_at_300_°C_per_s": "4.2e+12", "log10_rate_constant_per_s": {"rev-vdW-DF2": [4.7, 6.1, 7.1], "r²SCAN+rVV10": [3.5, 5.1, 6.2], "optB88-vdW": [4.7, 6.1, 7.1], "RPBE": [3.9, 5.4, 6.5], "range": [1.2, 1.0, 0.9], "range_without_RPBE": [1.2, 1.0, 0.9]}}}, "in_rev-vdW-DF2": {"apart": {"Al(CH3)Br*": "Al to 2 Al and 1 Sc; Br to 1 Sc", "AlBr*": "Al to 3 Al", "CH3*": "C to 1 Al and 1 Sc; H to 1 Sc"}, "along_the_path": {"before": {"eV_against_the_top_on_the_structures_mesh": -1.16, "parting_Al1–C3_Å": 1.96, "bonded": "Al to 2 Al and 1 Sc; Br to 1 Sc"}, "top": {"eV_against_the_top_on_the_structures_mesh": 0.0, "parting_Al1–C3_Å": 2.63, "bonded": "Al to 3 Al and 1 Sc; C to 1 Al and 1 Sc; H to 1 Sc"}, "after": {"eV_against_the_top_on_the_structures_mesh": -0.4, "parting_Al1–C3_Å": 4.88, "bonded": "Al to 2 Al and 1 Sc; C to 1 Al and 1 Sc; H to 1 Sc"}}, "at_the_top": {"bonds_to_the_slab_Å": {"Al1–Al(s)": [2.56, 2.62, 2.97], "Al1–Sc(s)": [3.16], "C3–Al(s)": [2.17], "C3–Sc(s)": [2.76], "H6–Sc(s)": [2.25]}, "own_bonds_Å": {"Al1–Br2": 2.3, "C3–H4": 1.11, "C3–H5": 1.1, "C3–H6": 1.12}, "bader_charge_e": -1.03, "bader_charges_e": {"Al1": 0.54, "Br2": -0.76, "C3": -0.75, "H4": -0.03, "H5": 0.04, "H6": -0.06}, "work_function_eV": {"clean": 4.43, "with_it": 4.63}, "d_band_centre_of_the_bonded_atoms_when_clean_eV": 1.95, "largest_move_of_a_slab_atom_Å": 0.33, "wavenumbers_cm-1": "110i 23 38 97 156 164 179 212 346 414 587 673 1253 1337 1396 2771 2841 2947", "structure_Å": "Al1 0.00 0.00 1.78; Br2 -0.50 -0.18 4.02; C3 2.60 0.32 1.97; H4 1.91 0.07 2.81; H5 3.17 1.18 2.37; H6 3.30 -0.55 2.02; Sc(s) -2.18 -1.23 -0.14; Al(s) 0.67 -1.54 -0.23; Al(s) -0.90 1.44 -0.14; Al(s) 2.09 1.28 0.10; Sc(s) 3.52 -1.21 -0.13"}}, "run_times": ["a search for a fragment's poses with the learned potential PET-MAD (70 atoms): 470 s on 16 vCPUs (AMD EPYC).", "a search for a step's saddles with the learned potential PET-MAD (70 atoms): 495 s on 16 vCPUs (AMD EPYC).", "rev-vdW-DF2 search for a saddle and its ends in our DFT code, with the learned potential PET-MAD choosing the steps, 2 runs (70 atoms): 313 to 507 s each on 16 vCPUs (AMD EPYC).", "rev-vdW-DF2 relaxation of a slab in our DFT code (64 atoms): 17 s on 16 vCPUs (AMD EPYC).", "rev-vdW-DF2 single point on a slab in our DFT code, with a search for lower electronic states, 3 runs (64 to 70 atoms): 14 to 167 s each on 16 vCPUs (AMD EPYC).", "r²SCAN+rVV10 single point on a slab in our DFT code, with a search for lower electronic states, 2 runs (64 to 70 atoms): 59 to 119 s each on 16 vCPUs (AMD EPYC).", "optB88-vdW single point on a slab in our DFT code, with a search for lower electronic states, 2 runs (64 to 70 atoms): 23 to 27 s each on 16 vCPUs (AMD EPYC).", "RPBE single point on a slab in our DFT code, with a search for lower electronic states, 2 runs (64 to 70 atoms): 12 to 26 s each on 16 vCPUs (AMD EPYC).", "searches for saddles and their ends with a learned potential, and not DFT (70 atoms): 36 s on one shared H100.", "rev-vdW-DF2 force constants of an adsorbate by finite differences in our DFT code (70 atoms): 284 s on 16 vCPUs (AMD EPYC)."]}